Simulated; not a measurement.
{"formula": "Cs3K2TcO6", "space_group": "C2/m", "property": "orbital make-up of the electronic states", "method": {"name": "r²SCAN, with Löwdin's projections of the states", "program": "our DFT code", "known_error": "In our tests on 61 crystals, our DFT code and VASP agreed within 0.05 eV on a centre and 1 point on a share nine times in ten, but another choice of orbitals often changes a share by 10 to 60% of itself, and typically moves a centre by 0.1 eV, or by 0.3 for an early metal's d and 0.7 for a metal's p."}, "notes": ["Our DFT code projects the states on free atoms' orbitals, made orthogonal by Löwdin's method, and our own script averages over energy, so counts and shares are approximate.", "A shell's centre is the mean energy of the middle 80% of its filled states, over all its element's atoms, and its marks are the means around their 10% and 90% points. Its count includes its share of the bonds, so a formally empty shell has one too.", "What a shell has below the lowest energy that is counted, as in the 2s bands of N, O and F, is left out, so its count can be short.", "Energies are from the valence-band top, and states are counted down to −12 eV, or −17 for Cs 5p and K 3p. A shell may have gaps between its marks, so its centre is a mean and needn't be a level. Weight in a distant band can pull a mark far out, and the centre too.", "The shares of the highest filled and the lowest empty state are means over any states that are degenerate with them. Those within 0.3 eV can differ, since a flatter band nearby can outweigh that state.", "The rest of the states lies in shells that aren't named, such as most elements' outer s, or in no orbital, as between the atoms. Most metals' empty p shells aren't projected on, so their neighbours' counts and shares take in part of that weight.", "The empty d shell of Cs isn't projected on, so the other atoms' shares take in part of that weight.", "These states are calculated without spin–orbit coupling, which would split Cs 5p.", "The remaining notes are on the crystal's structure and ground state.", "The gap in r²SCAN is typically 20 to 30% too narrow, by our tests."], "values": {"filled_shells": {"Cs 5p": {"electrons_per_atom": 5.9, "centre_eV": -7.94, "lower_mark_eV": -9.0, "upper_mark_eV": -6.9}, "K 3p": {"electrons_per_atom": 6.0, "centre_eV": -12.38, "lower_mark_eV": -12.6, "upper_mark_eV": -12.2}, "Tc 4d": {"electrons_per_atom": 4.2, "centre_eV": -4.1, "lower_mark_eV": -4.6, "upper_mark_eV": -3.7}, "O 2p": {"electrons_per_atom": 5.0, "centre_eV": -1.48, "lower_mark_eV": -4.2, "upper_mark_eV": -0.1}}, "shares_within_0.3_eV_of_the_valence_band_top_percent": {"O 2p": 96, "the rest": 4}, "shares_within_0.3_eV_of_the_conduction_band_bottom_percent": {"Tc 4d": 50, "O 2p": 40, "the rest": 10}, "shares_of_the_highest_filled_state_percent": {"O 2p": 97, "the rest": 3}, "shares_of_the_lowest_empty_state_percent": {"Tc 4d": 50, "O 2p": 33, "the rest": 17}}, "structure": {"cell": {"a": 6.496, "b": 11.266, "c": 6.667, "beta": 108.09}, "sites": [["Cs", "2a", 0, 0, 0], ["Cs", "4g", 0, 0.3304, 0], ["K", "4h", 0, 0.1665, 0.5], ["Tc", "2d", 0, 0.5, 0.5], ["O", "4i", 0.3198, 0, 0.6787], ["O", "8j", 0.177, 0.3807, 0.6691]], "relaxed_in": "r²SCAN", "starting_structure": "a calculated one from the Alexandria database"}, "ground_state": {"method": "r²SCAN", "program": "our DFT code", "energy_above_hull_meV_per_atom": 26, "magnetic_order": "none"}, "notes_on_the_results": {"notes": ["The highest energy at which Cs 5p holds most of the states is −6.98 eV, and the next band begins 2.30 eV above that. The highest energy at which K 3p holds most of the states is −12.13 eV, and the next band begins 2.80 eV above that."]}, "run_times": {"this_property": ["Our DFT code, r²SCAN single point with density of states (12 atoms, 100 k-points, 900-point k-mesh for the density of states): 15 s on 16 vCPUs (AMD EPYC)."]}}